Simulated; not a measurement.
{"film": "amorphous In–Ga–Zn oxide (In:Ga:Zn = 1:2:1)", "defect": "one H in an oxygen vacancy", "method": "Plane-wave PAW DFT in VASP 6.6.1, with the potentials In_d, Ga_d_GW, Zn, O and H, at 450 eV, in a periodic amorphous cell of about 72 metal atoms, made self-consistent at the one k-point (¼, ¼, ¼). Each run begins with a rough one in PBEsol, which in a charged cell gives a BRMIX warning, as it starts from neutral atoms. Every run is a single point at a structure that r²SCAN relaxed in our DFT code, in a cell that a learned potential had quenched. A defect's structure is a minimum from a search about one site. It needn't be the lowest there, nor its charge the stable one. The cell has one defect for about 100 O, and a uniform background cancels any charge. Its O are matched to the perfect film's by the least movement, which also names any vacant site, and a distance from the defect is from the nearest of that site and its H. r²SCAN and LAK are meta-GGAs, and HSE06 is a screened hybrid. A shift is a core electron's binding energy, as XPS sees it, less its element's mean in the perfect cell. An initial-state shift has no hole, and is that of the depth of r²SCAN's 1s level, for the metals too. A shift with the hole comes from the cost in total energy of taking an electron from one atom's O 1s, In 3d, Ga 2p or Zn 2p shell and out of the cell, while the valence electrons relax, without spin, and the atoms and the other core electrons are held. That cost less the 1s level's depth is set against its mean over eight O, or two atoms of that metal, drawn at random from the perfect cell, and the difference is added to the initial-state shift. A defect's cell is aligned with the perfect one on the levels of the half of the atoms that lie furthest from the defect. The atoms described are any hydroxyl's O, the nearest metal to any H on metal and, where electrons are trapped, the nearby metal or pair of metals whose spheres gain most s electrons in r²SCAN. Beside an H, those must also match the metals that hold the electrons in our DFT code. If that leaves no O or no metal, the most changed one is added, which is that within 4 Å whose 1s level the defect moves most, up or down. In, Ga and Zn count as bonded to O within 2.65, 2.35 and 2.5 Å, and to H within 2.45, 2.2 and 2.25, and H to O within 1.3.", "film's_making": "The film is modelled by 8 cubic, periodic and stoichiometric cells of 171 atoms, with no surface and no hydrogen of their own. A learned potential cooled each from a melt, at 10 K/ps from 1,900 to 700 K, at no pressure. r²SCAN relaxed the cells to zero pressure, though a cube keeps a shear stress of about 1 GPa, and aged them: it put a vacancy (neutral, and +2) or a proton at each O, or a hydride beside each metal atom, relaxed, undid that and relaxed again, and kept any form that was over 0.04 eV lower with no O–O or metal–metal bond. A wider search can still find lower ones. A sputtered or ALD film isn't made so, and its structure may differ.", "known_errors": "An initial-state shift can have the wrong sign beside a defect: in our first 450 or so defects, r²SCAN's hole added 0.4 to 1.0 eV at a hydroxyl, and took 0.3 to 1.0 eV from a metal with trapped electrons, 0.2 ± 0.1 from a hydride's metal and 0.1 ± 0.2 from an O beside a vacancy. Beside a charged defect that was alone, with no free carriers, the shifts would be roughly 0.2 eV higher for each positive charge and lower for each negative one, which can be 100% of them, and that isn't added. The few drawn atoms leave the zero of the shifts with a hole unsure by about 0.04 eV, or 8% of a shift of 0.5 eV. In five defects' cells, a cutoff of 600 eV or four k-points moved r²SCAN's shifts by at most 0.01 eV, or 2% of their mean size. Between gases, such shifts were within about 5% of those of PySCF with all electrons, though each metal had only two or three gases. No larger cell was tried, and no second code has repeated a film.", "lab_check": "Against hydroxyls' measured O 1s shifts in eight crystalline hydroxides and oxyhydroxides, r²SCAN's were 14% (0.16 eV) off on average, mostly too small, which passes our bar of 25%. LAK's and HSE06's were 12% off. In amorphous InGaZnO₄, ZnGa₂O₄ and ZnAl₂O₄, seven separations of O 1s from a metal's line, less the same in that metal's own oxide, were 92% (0.23 eV) off in r²SCAN, which misses that bar, though the sources themselves scatter by 0.1 to 0.3 eV. The shifts of metal–metal bonds in GaSe and InSe had the right sign and were 33% too small, but are too few for a test. No shift at a vacancy or a hydride was checked.", "series": "XPS shifts: single H atoms in oxygen vacancies in amorphous In–Ga–Zn oxide (In:Ga:Zn = 1:2:1)", "cell": {"name": "cell 6, site 138", "atoms_with_no_defect": "In18 Ga36 Zn18 O99", "side_Å": 13.02, "film's_density_g/cm³": 5.66}, "charge": "−1", "hydrogen_is": "H on metal", "metals_about_the_vacant_site_in_the_perfect_film": "InGa2", "atoms_within_4_Å_of_the_defect_or_described_below,_by_their_numbers_in_this_cell,_xyz_in_Å": "the vacant site: -0.08 0.33 -0.32; H 170: 0.00 0.00 0.00; Ga 51: 1.46 0.17 0.76; Ga 26: -0.75 -1.33 -0.95; O 137: 2.37 0.83 -0.71; O 73: 0.37 -1.00 -2.43; O 129: -2.53 -0.70 -0.29; O 126: -1.05 -0.17 2.44; O 136: -0.46 -2.61 0.36; O 163: 1.33 1.37 2.14; O 157: 2.21 -1.39 1.39; Zn 56: -1.28 2.80 -1.47; O 93: -2.47 2.10 0.13; Ga 29: -2.07 1.31 1.87; Ga 30: -3.16 0.80 -1.11; O 151: 0.48 3.07 -1.92; O 113: -2.16 1.35 -2.55; In 16: 2.34 2.92 -0.95; Zn 58: 0.41 0.55 3.60; O 111: -1.62 -2.58 -2.11; In 4: 1.67 -0.05 -3.70; Ga 22: -1.53 -1.81 3.10; O 116: 3.14 -1.93 -1.35", "about_this_form": ["In r²SCAN this form's highest filled level lies over the conduction edge or within 0.3 eV of it, so in a larger cell the band may take its electrons.", "Its H is bonded as at charge +1, and metals nearby trap the two further electrons. Except in Ga-rich films with no In, such forms nearly always lie over their site's form at +1 in HSE06, even with the Fermi level at the conduction edge.", "The film doesn't go back once this defect is undone, so its changes include a lasting rearrangement."], "atoms": [{"line": "O 1s of atom 111", "is": "the most changed O within 4 Å", "neighbours_(and_how_many_O_each_metal_has)": "Ga at 1.79 Å (4 O), Ga at 1.92 Å (4 O), In at 2.10 Å (6 O)", "from_the_defect_Å": 3.71, "in_the_perfect_film": "Ga at 1.82 Å (4 O), Ga at 1.86 Å (4 O), In at 2.10 Å (6 O)", "moved_from_there_Å": 0.46, "initial-state_shift_in_r²SCAN_eV": -0.63, "of_which_the_change_from_the_perfect_film_eV": -0.47, "shift_with_the_hole_eV": {"r²SCAN": -0.45, "LAK": -0.46, "HSE06": -0.45}}, {"line": "Ga 2p of atom 51", "is": "the nearest metal to an H on metal", "neighbours": "O at 1.83, 1.84 and 1.85 Å; H at 1.65 Å; nearest metal Zn at 3.05 Å", "from_the_defect_Å": 1.65, "in_the_perfect_film": "O at 1.82, 1.85, 1.86 and 1.90 Å; nearest metal In at 3.07 Å", "moved_from_there_Å": 0.17, "initial-state_shift_in_r²SCAN_eV": 0.05, "of_which_the_change_from_the_perfect_film_eV": 0.35, "shift_with_the_hole_eV": {"r²SCAN": -0.2, "LAK": -0.21, "HSE06": -0.22}}, {"line": "In 3d of atom 16", "is": "a metal with a share of the trapped electrons", "neighbours": "O at 2.11, 2.11 and 2.24 Å; nearest metal In at 2.91 Å", "from_the_defect_Å": 3.6, "in_the_perfect_film": "O at 2.05, 2.07, 2.15, 2.18 and 2.20 Å; nearest metal In at 3.05 Å", "moved_from_there_Å": 2.68, "s_electrons_gained_in_r²SCAN": 0.23, "initial-state_shift_in_r²SCAN_eV": -0.09, "of_which_the_change_from_the_perfect_film_eV": 0.23, "shift_with_the_hole_eV": {"r²SCAN": -0.76, "LAK": -0.78, "HSE06": -0.87}}], "other_atoms_within_4_Å": {"columns": "the atom (and its neighbours), its distance from the defect in Å, its initial-state shift in r²SCAN, and the change in that from the perfect film, in eV", "rows": ["Ga 26 (4 O and 1 H, was 4 O) 1.80 -0.01 0.04", "O 137 (InGa2) 2.53 -0.10 0.29", "O 73 (In2Ga, was In3) 2.54 -0.51 0.41", "O 129 (Ga2Zn) 2.64 0.22 -0.03", "O 126 (Ga2Zn) 2.66 0.06 0.10", "O 136 (GaZn2) 2.68 -0.55 -0.32", "O 163 (GaZn2) 2.86 -0.31 0.14", "O 157 (InGa2) 2.96 -0.06 0.02", "Zn 56 (4 O) 2.97 0.23 -0.10", "O 93 (InGa2Zn) 3.01 0.88 0.08", "Ga 29 (4 O) 3.08 0.15 0.02", "Ga 30 (4 O) 3.22 0.56 -0.05", "O 151 (InGaZn) 3.22 -0.20 -0.09", "O 113 (Ga2Zn) 3.22 0.34 -0.14", "Zn 58 (4 O, was 5 O) 3.66 -0.01 0.29", "In 4 (4 O, was 6 O) 3.82 0.08 0.40", "Ga 22 (4 O) 3.90 0.03 -0.01", "O 116 (Ga3) 3.92 -0.61 0.10"]}, "initial-state_shifts_in_r²SCAN_of_the_cell's_98_O": {"mean_change_from_the_perfect_film_of_the_12_within_4_Å_eV": 0.01, "greatest_eV": {"here": 1.03, "at_the_same_sites_in_the_perfect_film": 1.08}, "number_over_+0.8_eV": {"here": 3, "at_the_same_sites_in_the_perfect_film": 3}}, "rough_addition_to_the_shifts_beside_the_defect_if_it_were_alone,_with_no_background_or_free_carriers,_as_a_point_charge_in_the_film's_calculated_static_permittivity_eV": -0.21, "mean_seconds_for_one_hole_on_16_vCPUs,_with_the_last_two_starting_from_r²SCAN's_orbitals": {"the start in PBEsol": 333, "r²SCAN": 564, "LAK": 691, "HSE06": 2984}, "run_times": ["r²SCAN ground state, with core levels and field gradients, in VASP, 2 runs (171 atoms): 728 to 1,251 s each on 16 vCPUs (AMD EPYC, Intel Xeon).", "single points with a core hole in r²SCAN, then LAK, then HSE06, in VASP, 3 runs (171 atoms): 3,792 to 6,083 s each on 16 vCPUs (AMD EPYC, Intel Xeon).", "LAK ground state, with core levels and field gradients, in VASP (171 atoms): 1,262 s on 16 vCPUs (Intel Xeon).", "HSE06 ground state, with core levels and field gradients, in VASP (171 atoms): 2,250 s on 16 vCPUs (Intel Xeon)."]}